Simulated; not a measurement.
{"title": "SiH₂(g) + H* → SiH₃*, at a surface Si atom on H-covered Si(001)-2×1, strained by +3.0% in its plane", "sort": "insertion in a surface bond", "process": "epitaxy on Si from the vapour, or its doping, pretreatment or contamination", "equation": "SiH₂(g) + H* → SiH₃*", "surface": "H-covered Si(001)-2×1, strained by +3.0% in its plane: rows of dimers, eight to a cell. Each dangling bond bears H. The site is a surface Si atom. In the equation, * marks a group on the surface.", "molecules": ["silylene"], "series": [{"series": "insertion in a surface bond, as the strain changes (reaction: SiH₂(g) + H* → SiH₃*; crystal: Si; face: (001)-2×1; cover of the other sites: H; at a surface Si atom)", "what_changes": "the strain", "here": "strained by +3.0% in its plane"}, {"series": "insertion in a surface bond, as the reaction changes (crystal: Si; face: (001)-2×1; cover of the other sites: H; strain: strained by +3.0% in its plane; at a surface Si atom)", "what_changes": "the reaction", "here": "SiH₂(g) + H* → SiH₃*"}], "method": {"slab": "The slab has 7 atomic layers, and was built, before its strain, at the bulk's r²SCAN+rVV10 lattice constants. Its lowest two layers are held, as is the underside's ending of H. The top's reconstruction and cover were chosen, and weren't tested against others. For this record DFT relaxed all but the 64 held atoms of the slab's 160 (Si₁₁₂H₄₈), in a periodic cell of 15.84 by 15.84 Å at 90° (2.51 nm²) that is 27.5 Å high.", "dft": "Plane-wave PAW DFT in our DFT code, with a cutoff of 510 eV (around which the plane waves fade out), the single k-point (0.25, 0.25), Gaussian smearing of 0.02 eV and a dipole correction. Each gas is one molecule in a box, at the same cutoff. Structures were converged on r²SCAN+rVV10's own forces, to 0.03 eV/Å unless a doubt says otherwise, by our optimiser, in which a learned potential only chooses the next point. Each energy is then a single point with a search for lower electronic states, magnetic ones included. The values in HSE06-D3(BJ), rev-vdW-DF2, RPBE and ωB97M-V are such single points on r²SCAN+rVV10's structures, and not those methods' own minima or saddles. RPBE has no dispersion term, so can put a state that dispersion binds, as it does a large adsorbed molecule, far too high.", "search": "Paths were searched with the potential PET-MAD (PET-MAD-S 1.6, learned from r²SCAN without spin), with D3(BJ) added. From 1 choice of reacting atoms it relaxed 123 poses with the bonds half made, tried to climb from 17 of them to saddles, and drove the bonds from 10 other starts, and found 13 paths, repeats included. One of the lowest paths was then tried in DFT. A lower path, or another reaction altogether, may exist. Any barrier between the gas and the path's start wasn't searched for in DFT.", "clusters": "A value “on a cluster” is the slab's in ωB97M-V, plus the named method's less ωB97M-V's on H12Si5, which is cut from each structure around the reacting atoms, with H on its 8 cut bonds. A gas is its own cluster. Those runs are our DFT code's, all-electron and scalar-relativistic, with the functionals in x2c-TZVPPall with added diffuse functions, and with no counterpoise correction. CCSD(T) is on restricted Hartree–Fock orbitals, with a frozen core and frozen natural orbitals, in x2c-TZVPPall, and MP2 adds the step to x2c-QZVPPall with diffuse functions, without extrapolating. Whatever the cluster leaves out, such as most of a molecule's binding by dispersion, stays the hybrid's. As a test of the cut, the change from r²SCAN+rVV10 to ωB97M-V in the reaction energy differs by 0.05 eV between cluster and slab, or 2% of that value.", "zero_point_terms": "They are harmonic, from the vibrations of 9 atoms at and around the reacting bonds, with all the others held. Each is for r²SCAN+rVV10's own states, and needn't suit a method whose value is between others."}, "known_errors": ["This sort of step hasn't been checked against measurements. Where 17 of our saddles' energies from the gas were set against experiments, mostly for small molecules on silicon and metals, r²SCAN+rVV10 was off by 0.38 eV on average (70% of their mean size), and too low in 16. On the same structures the error was 0.30 eV (55%) in rev-vdW-DF2, 0.28 eV (51%) in RPBE.", "In 94 random steps of this kind, a second search with two to four times the tries found a path more than 0.1 eV lower, or one with no barrier, in 6, where barriers averaged 1.0 eV. Six slower ones hadn't ended, and neither search can find a mechanism that wasn't among its routes.", "On our structures, mostly of non-metals, VASP's single points repeated 133 of r²SCAN+rVV10's barriers to 0.008 eV on average (1% of their mean size), and 159 reaction energies to 0.012 eV (1%). A finer k-mesh moved such values by under 0.01 eV on average (under 1%), and by 0.17 eV at most.", "Energies are electronic ones, extrapolated to no smearing, with no zero-point, thermal or entropy terms and no spin–orbit coupling. They hold for this slab and coverage, and the slab's size wasn't varied for this case."], "doubts": ["Some of these results are doubtful; see the notes after them."], "reacting_bonds": {"site_and_mechanism": "the Si atom enters the Si–H bond", "bonds_to_form": ["Si161–Si11", "Si161–H159"], "bonds_to_break": ["Si11–H159"]}, "outcome": "No barrier was found along this path. DFT followed it downhill to the reacted state. It starts 0.14 eV below the reactants apart, with the gas's nearest atom 3.3 Å from one of the surface's.", "values": [{"quantity": "barrier from the path's start to its end", "definition": "No saddle was found, in r²SCAN+rVV10. The other methods didn't test that.", "eV": {"r²SCAN+rVV10": 0.0}}, {"quantity": "reaction energy", "definition": "The energy of the path's end less that of the reactants apart. It's negative where the step releases energy. The product is the minimum in which this path ends, and may not be the lowest.", "eV": {"r²SCAN+rVV10": -2.98, "CCSD(T) on a cluster": -2.74, "HSE06-D3(BJ)": -3.03, "rev-vdW-DF2": -2.75, "RPBE": -2.48, "ωB97M-V": -2.68}, "agreement": "The slab's 4 methods with dispersion agree on the sign, and span 0.35 eV, or 12% of r²SCAN+rVV10's value. RPBE, without dispersion, has the same sign as r²SCAN+rVV10.", "zero_point_term_to_add_eV": {"r²SCAN+rVV10": 0.15}}], "states": {"about": "All of these are r²SCAN+rVV10's, unless a key names another method. An atom's number is its place in the cell, and a bonded neighbour is any atom within about 1.3 times the sum of the covalent radii, which at a saddle can be a mere contact. Energies count from the surface before the step, with any arriving gas far away. Stiff vibrations are the harmonic ones above 1300 cm⁻¹, of the atoms around the reacting bonds alone. Bader's charges are left out where their basins were doubtful, and on a slab with covalent bonds between like atoms, where their signs can mislead. Löwdin's are on another scale, and are too positive by the electrons that their orbitals miss, as their mean shows. A slab's gap and edges are those of the whole thin slab at its k-points, surface states and underside included, so they aren't the material's own. Those points omit Γ, so they can overstate even the slab's gap, and serve only to compare states. Where a molecule has no bound empty level, its LUMO is a state of its box. The dipole is the whole cell's, and is positive where its positive end is on top.", "in_order": [{"state": "the surface before the step", "is": "a minimum", "lengths_Å": {"Si11–H159": 1.49}, "stiff_vibrations_per_cm": [2149, 2156], "bonded_neighbours_Å": {"Si11": "H159 1.49, Si23 2.39, Si27 2.39, Si12 2.42", "H159": "Si11 1.49"}, "loewdin_charges_e": {"Si11": 0.15, "H159": -0.04, "mean of all atoms": 0.04}, "gap_eV": {"r²SCAN+rVV10": 1.64, "HSE06-D3(BJ)": 2.09}, "band_edges_from_the_vacuum_eV": {"r²SCAN+rVV10": {"highest_filled": -5.43, "lowest_empty": -3.79}, "HSE06-D3(BJ)": {"highest_filled": -5.67, "lowest_empty": -3.58}}, "dipole_e_Å": 0.14}, {"state": "the arriving gas", "is": "a molecule of SiH₂", "stiff_vibrations_per_cm": [2040, 2044], "bonded_neighbours_Å": {"Si161": "H163 1.52, H162 1.52"}, "loewdin_charges_e": {"Si161": 0.29, "mean of all atoms": 0.05}, "homo_lumo_gap_eV": {"r²SCAN+rVV10": 2.58, "HSE06-D3(BJ)": 3.01}}, {"state": "the path's start", "is": "no minimum, but the point from which DFT's free relaxation began, as the potential's search placed it", "energy_eV": -0.14, "lengths_Å": {"Si161–Si11": 4.43, "Si161–H159": 3.35, "Si11–H159": 1.5}}, {"state": "the path's end", "is": "a minimum", "energy_eV": -2.98, "lengths_Å": {"Si161–Si11": 2.34, "Si161–H159": 1.49, "Si11–H159": 3.18}, "stiff_vibrations_per_cm": [2146, 2193, 2208, 2213], "bonded_neighbours_Å": {"Si11": "Si161 2.34, Si27 2.39, Si23 2.39, Si12 2.42", "H159": "Si161 1.49", "Si161": "H162 1.49, H163 1.49, H159 1.49, Si11 2.34"}, "loewdin_charges_e": {"Si11": 0.0, "H159": -0.07, "Si161": 0.41, "mean of all atoms": 0.04}, "gap_eV": {"r²SCAN+rVV10": 1.64, "HSE06-D3(BJ)": 2.09}, "dipole_e_Å": 0.13}]}, "structures": {"about": "Positions in Å of the reacting groups and the atoms that hold them, with the vacuum along +z. The slab is periodic in its plane, so two bonded atoms may be printed a cell apart. The minima and saddles are r²SCAN+rVV10's.", "the path's start": "Si11 8.69 7.93 14.79; Si12 11.12 7.92 14.79; Si23 8.05 5.94 13.61; Si27 8.05 9.90 13.61; H159 8.21 7.93 16.21; Si161 9.51 9.60 18.80; H162 9.88 8.29 19.49; H163 8.35 9.81 19.78", "the path's end": "Si11 8.68 7.92 14.77; Si12 11.10 7.92 14.76; Si23 8.05 5.94 13.58; Si27 8.05 9.90 13.59; H159 6.42 7.85 17.01; Si161 7.91 7.89 16.98; H162 8.43 6.69 17.68; H163 8.37 9.09 17.71"}, "notes_on_the_results": {"doubts": ["The single point of the arriving gas has a force of 0.24 eV/Å, where the run that made its structure had 0.01."]}, "run_times": ["relaxations with the learned potential PET-MAD and D3(BJ) (160 atoms): 37 s on 8 vCPUs (AMD EPYC).", "search for the step's paths with the learned potential PET-MAD and D3(BJ) (163 atoms): 2,787 s on 16 vCPUs (AMD EPYC).", "r²SCAN+rVV10 relaxation in our DFT code, with the learned potential PET-MAD choosing the steps, 4 runs (160 to 163 atoms): 90 to 615 s each on 16 vCPUs (AMD EPYC, Intel Xeon).", "r²SCAN+rVV10 single point in our DFT code, with a search for lower electronic states, 6 runs (160 to 163 atoms): 118 to 1,117 s each on 16 vCPUs (AMD EPYC, Intel Xeon).", "r²SCAN+rVV10 relaxation of a molecule in our DFT code, with the learned potential PET-MAD choosing the steps (3 atoms): 16 s on 8 vCPUs (AMD EPYC).", "r²SCAN+rVV10 single point of a molecule in our DFT code, with a search for lower electronic states (3 atoms): 55 s on 8 vCPUs (AMD EPYC).", "r²SCAN+rVV10 search for saddles and their ends in our DFT code, with the learned potential PET-MAD choosing the steps (163 atoms): 525 s on 16 vCPUs (AMD EPYC).", "rev-vdW-DF2 single point of a molecule in our DFT code, with a search for lower electronic states (3 atoms): 14 s on 8 vCPUs (AMD EPYC).", "RPBE single point of a molecule in our DFT code, with a search for lower electronic states (3 atoms): 8 s on 8 vCPUs (AMD EPYC).", "HSE06-D3(BJ) single point of a molecule in our DFT code, with a search for lower electronic states (3 atoms): 20 s on 8 vCPUs (AMD EPYC).", "ωB97M-V single point of a molecule in our DFT code, with a search for lower electronic states (3 atoms): 45 s on 8 vCPUs (AMD EPYC).", "rev-vdW-DF2 single point in our DFT code, with a search for lower electronic states, 2 runs (160 to 163 atoms): 105 to 146 s each on 16 vCPUs (AMD EPYC).", "RPBE single point in our DFT code, with a search for lower electronic states, 2 runs (160 to 163 atoms): 80 to 103 s each on 16 vCPUs (AMD EPYC, Intel Xeon).", "HSE06-D3(BJ) single point in our DFT code, with a search for lower electronic states, 2 runs (160 to 163 atoms): 19 s each on one H200.", "ωB97M-V single point in our DFT code, with a search for lower electronic states, 2 runs (160 to 163 atoms): 69 to 74 s each on one H200.", "r²SCAN+rVV10 force constants by finite differences in our DFT code, 2 runs (160 to 163 atoms): 832 to 1,048 s each on 16 vCPUs (AMD EPYC).", "r²SCAN+rVV10 force constants by finite differences in our DFT code (3 atoms): 43 s on 8 vCPUs (AMD EPYC).", "single points of a molecule or a capped cluster in HSE06-D3(BJ), ωB97M-V, r²SCAN+rVV10, in a triple-zeta basis, in our DFT code, 3 runs (3 to 17 atoms): 4 to 14 s each on 8 vCPUs (AMD EPYC).", "CCSD(T) of a molecule or a capped cluster in a triple-zeta basis, with MP2 in a quadruple-zeta one, in our DFT code, 3 runs (3 to 17 atoms): 5 to 60 s each on 8 vCPUs (AMD EPYC)."]}